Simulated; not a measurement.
{"formula": "InF2", "space_group": "C2/c", "property": "infrared spectrum", "method": {"name": "r²SCAN, from the harmonic vibrations at Γ and the Born charges", "program": "dft", "known_error": "In our tests of r²SCAN on 200 measured infrared and Raman lines of 41 crystals, half of the frequencies were within 1.6% and nine in ten within 7%, soft ones worst, but no intensity was compared with a measurement."}, "notes": ["By symmetry, the optical modes are 7Ag + 8Bg, seen in Raman spectra alone; and 9Au + 9Bu, seen in infrared spectra alone.", "Only a few kinds of bond are examined in naming a mode's motion, so it may also stretch others.", "The lines are at their harmonic, transverse frequencies. Stability away from Γ wasn't calculated. Intensities are areas, averaged over directions and for a mole of the formula as it's written. A relative one has the largest as 100, and is null where symmetry forbids the line. Brackets give the direction of the field that is absorbed. Only the main shares of the kinetic energy are given.", "The remaining notes are on the crystal's structure and ground state.", "The gap of a halide in r²SCAN is typically 25 to 35% too narrow, by our tests."], "values": {"infrared_active_lines": 18, "strongest_line_cm-1": 439, "its_intensity_km_per_mol": 138, "total_intensity_km_per_mol": 813, "highest_polar_longitudinal_frequency_cm-1": 518, "lines": [{"frequency_cm-1": 39, "symmetry": "Bu (⊥ b)", "relative_intensity": 13, "raman_active": false, "kinetic_energy": "In 84%, F 16%"}, {"frequency_cm-1": 52, "symmetry": "Bg", "relative_intensity": null, "raman_active": true, "kinetic_energy": "In 99%"}, {"frequency_cm-1": 67, "symmetry": "Au (∥ b)", "relative_intensity": 6, "raman_active": false, "kinetic_energy": "In 81%, F 19%"}, {"frequency_cm-1": 77, "symmetry": "Bg", "relative_intensity": null, "raman_active": true, "kinetic_energy": "In 94%"}, {"frequency_cm-1": 81, "symmetry": "Ag", "relative_intensity": null, "raman_active": true, "kinetic_energy": "F 68%, In 32%"}, {"frequency_cm-1": 88, "symmetry": "Bu (⊥ b)", "relative_intensity": 31, "raman_active": false, "kinetic_energy": "In 61%, F 39%"}, {"frequency_cm-1": 101, "symmetry": "Au (∥ b)", "relative_intensity": 2, "raman_active": false, "kinetic_energy": "In 64%, F 36%"}, {"frequency_cm-1": 108, "symmetry": "Ag", "relative_intensity": null, "raman_active": true, "kinetic_energy": "In 64%, F 36%"}, {"frequency_cm-1": 113, "symmetry": "Bu (⊥ b)", "relative_intensity": 39, "raman_active": false, "kinetic_energy": "F 73%, In 27%"}, {"frequency_cm-1": 126, "symmetry": "Ag", "relative_intensity": null, "raman_active": true, "kinetic_energy": "F 98%"}, {"frequency_cm-1": 131, "symmetry": "Bu (⊥ b)", "relative_intensity": 7, "raman_active": false, "kinetic_energy": "F 87%"}, {"frequency_cm-1": 135, "symmetry": "Bg", "relative_intensity": null, "raman_active": true, "kinetic_energy": "F 95%"}, {"frequency_cm-1": 136, "symmetry": "Au (∥ b)", "relative_intensity": 12, "raman_active": false, "kinetic_energy": "F 83%, In 17%"}, {"frequency_cm-1": 137, "symmetry": "Bg", "relative_intensity": null, "raman_active": true, "kinetic_energy": "F 99%"}, {"frequency_cm-1": 141, "symmetry": "Au (∥ b)", "relative_intensity": 17, "raman_active": false, "kinetic_energy": "F 53%, In 47%"}, {"frequency_cm-1": 167, "symmetry": "Au (∥ b)", "relative_intensity": 59, "raman_active": false, "kinetic_energy": "F 81%, In 19%"}, {"frequency_cm-1": 173, "symmetry": "Bu (⊥ b)", "relative_intensity": 56, "raman_active": false, "kinetic_energy": "F 74%, In 26%"}, {"frequency_cm-1": 183, "symmetry": "Ag", "relative_intensity": null, "raman_active": true, "kinetic_energy": "F 99%"}, {"frequency_cm-1": 188, "symmetry": "Bu (⊥ b)", "relative_intensity": 2, "raman_active": false, "kinetic_energy": "In 61%, F 39%"}, {"frequency_cm-1": 199, "symmetry": "Bg", "relative_intensity": null, "raman_active": true, "kinetic_energy": "F 99%"}, {"frequency_cm-1": 223, "symmetry": "Au (∥ b)", "relative_intensity": 8, "raman_active": false, "kinetic_energy": "F 86%"}, {"frequency_cm-1": 235, "symmetry": "Ag", "relative_intensity": null, "raman_active": true, "kinetic_energy": "F 100%"}, {"frequency_cm-1": 259, "symmetry": "Bg", "relative_intensity": null, "raman_active": true, "kinetic_energy": "F 100%"}, {"frequency_cm-1": 293, "symmetry": "Au (∥ b)", "relative_intensity": 8, "raman_active": false, "kinetic_energy": "In 51%, F 49%"}, {"frequency_cm-1": 294, "symmetry": "Bu (⊥ b)", "relative_intensity": 63, "raman_active": false, "kinetic_energy": "F 53%, In 47%"}, {"frequency_cm-1": 351, "symmetry": "Bg", "relative_intensity": null, "raman_active": true, "kinetic_energy": "F 100%", "motion": "stretches In–F"}, {"frequency_cm-1": 392, "symmetry": "Ag", "relative_intensity": null, "raman_active": true, "kinetic_energy": "F 100%", "motion": "stretches In–F"}, {"frequency_cm-1": 435, "symmetry": "Ag", "relative_intensity": null, "raman_active": true, "kinetic_energy": "F 100%", "motion": "stretches In–F"}, {"frequency_cm-1": 439, "symmetry": "Bu (⊥ b)", "relative_intensity": 100, "raman_active": false, "kinetic_energy": "F 80%, In 20%", "motion": "stretches In–F"}, {"frequency_cm-1": 443, "symmetry": "Au (∥ b)", "relative_intensity": 38, "raman_active": false, "kinetic_energy": "F 79%, In 21%", "motion": "stretches In–F"}, {"frequency_cm-1": 473, "symmetry": "Bu (⊥ b)", "relative_intensity": 73, "raman_active": false, "kinetic_energy": "F 89%", "motion": "stretches In–F"}, {"frequency_cm-1": 476, "symmetry": "Au (∥ b)", "relative_intensity": 56, "raman_active": false, "kinetic_energy": "F 90%", "motion": "stretches In–F"}, {"frequency_cm-1": 539, "symmetry": "Bg", "relative_intensity": null, "raman_active": true, "kinetic_energy": "F 100%", "motion": "stretches In–F"}]}, "structure": {"cell": {"a": 13.382, "b": 5.287, "c": 5.829, "beta": 106.36}, "sites": [["In", "4c", 0.25, 0.25, 0], ["In", "4e", 0, 0.2457, 0.25], ["F", "8f", 0.1045, 0.405, 0.9522], ["F", "8f", 0.2037, 0.0633, 0.6682]], "relaxed_in": "r²SCAN", "starting_structure": "a calculated one from the Alexandria database"}, "ground_state": {"method": "r²SCAN", "program": "dft", "energy_above_hull_meV_per_atom": 0, "magnetic_order": "none"}, "notes_on_the_results": {"notes": ["The Born charges, as means over directions and each element's atoms, are 2.66 for In and −1.33 for F. A line's dipole needn't follow from the mean Born charges, since their principal values run from 1.57 to 3.81 for In and from −1.98 to −0.69 for F."]}, "run_times": {"this_property": ["r²SCAN DFPT Γ-point phonons, permittivity and Born charges with their ground state (12 atoms, 120 k-points, further k-points of its own for the field's response): 67 s on 16 vCPUs (AMD EPYC)."]}}